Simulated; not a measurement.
{"formula": "CaAu4Zn2Al", "space_group": "R-3m", "property": "electric field gradients and quadrupole couplings", "method": {"name": "r²SCAN", "program": "dft", "known_error": "These runs use's own PAW data, which differ from the ground state's."}, "notes": ["The gradients are for atoms at rest. Vzz is the tensor's principal value of largest size. A coupling is the size of eQVzz/h, for the isotope's tabulated quadrupole moment Q (Stone, IAEA, INDC(NDS)-0833, 2021). A site's number counts its element's sites in the structure's order.", "Spin–orbit coupling is left out, which can move the gradients at and beside Au. In our tests it moved some heavy elements' by next to nothing, and Bi's in Bi₂Se₃ by over half."], "caution": "Some of these results are doubtful; see the notes after them.", "structure": {"cell": {"a": 4.428, "c": 26.064}, "sites": [["Ca", "3a", 0, 0, 0], ["Au", "6c", 0, 0, 0.1351], ["Au", "6c", 0, 0, 0.4005], ["Zn", "6c", 0, 0, 0.2477], ["Al", "3b", 0, 0, 0.5]], "relaxed_in": "r²SCAN", "starting_structure": "a calculated one from the Alexandria database"}, "values": {"sites": {"Ca": {"Vzz_1e21_V_per_m2": 0.08, "asymmetry": 0.0, "isotope": "43Ca", "quadrupole_coupling_size_MHz": 0.083, "highest_NQR_line_MHz": 0.018}, "Au1": {"Vzz_1e21_V_per_m2": 3.45, "asymmetry": 0.0, "Vzz_axis": "along c (towards a neighbouring Zn)", "isotope": "197Au", "quadrupole_coupling_size_MHz": 45.6, "highest_NQR_line_MHz": 22.8}, "Au2": {"Vzz_1e21_V_per_m2": 13.2, "asymmetry": 0.0, "Vzz_axis": "along c (towards a neighbouring Al)", "isotope": "197Au", "quadrupole_coupling_size_MHz": 174, "highest_NQR_line_MHz": 87.2}, "Zn": {"Vzz_1e21_V_per_m2": 4.48, "asymmetry": 0.0, "isotope": "67Zn", "quadrupole_coupling_size_MHz": 13.2, "highest_NQR_line_MHz": 3.97}, "Al": {"Vzz_1e21_V_per_m2": 0.66, "asymmetry": 0.0, "isotope": "27Al", "quadrupole_coupling_size_MHz": 2.36, "highest_NQR_line_MHz": 0.707}}}, "ground_state": {"method": "r²SCAN", "program": "dft", "energy_above_hull_meV_per_atom": 78, "magnetic_order": "none"}, "notes_on_the_results": {"notes": ["At Au1, a coarser mesh of k-points changes the gradient by 14%.", "By Löwdin's projections in the DFT code, Au1's d orbitals hold 9.70 electrons, and dxy + dx²−y² − (dxz + dyz)/2 − dz² is −0.05, with z along the axis of Vzz; Au2's d orbitals hold 9.71 electrons, and dxy + dx²−y² − (dxz + dyz)/2 − dz² is +0.03, with z along the axis of Vzz. These counts move charge from anions to cations, so they compare only between sites with like neighbours, and to about 0.03 electron. A positive imbalance makes Vzz more positive, but uneven p orbitals, which aren't counted, often outweigh it.", "The gradient at Au1 and Au2 is less sure than the known error says. Those of linear gold(I) were 11 to 38% too small, and those of square-planar gold(III) up to 1.9 mm/s off, most of all where the measured one is near zero.", "At Ca, Zn and Al, a coarser mesh of k-points may change the gradient by up to a quarter, or by 0.04 × 10²¹ V/m² where it is small."]}, "run_times": {"this_property": ["r²SCAN single point with electric field gradients (8 atoms, 3,200 k-points): 89 s on 4 vCPUs (Intel Xeon).", "r²SCAN single point with electric field gradients on a coarser k-mesh as a check (8 atoms, 1,350 k-points): 54 s on 4 vCPUs (Intel Xeon).", "r²SCAN single point (8 atoms, 722 k-points): 25 s on 4 vCPUs (AMD EPYC).", "Together these used 11 vCPU-minutes."]}}